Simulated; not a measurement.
{"property": "core-level binding energies and their shifts (XPS)", "surface": "hydroxylated monoclinic ZrO₂(-111), with 4.5 bridging OH per nm²", "species": "AsH3 (arsine), adsorbed whole. Its As is bonded to 1 Zr of the surface.", "structure_from": "r²SCAN+rVV10 in our DFT code relaxed it, after a search with a learned potential. It's the lowest structure found in which the adsorbate stays whole, and its reactions, which may lead lower, weren't searched for. In that functional it lies at -0.53 eV from the clean slab and the free adsorbate.", "series": ["Core levels after adsorption of the hydrides of Ge, As, Se and Br on hydroxylated monoclinic ZrO₂(-111), with 4.5 bridging OH per nm², changing the element", "Core levels after adsorption of the hydrides of group 15 on hydroxylated monoclinic ZrO₂(-111), with 4.5 bridging OH per nm², changing the element", "Core levels after adsorption of the compounds MH3 on hydroxylated monoclinic ZrO₂(-111), with 4.5 bridging OH per nm², changing the central atom M", "Core levels after adsorption of AsH3 on hydroxylated crystalline oxides, changing the oxide", "Core levels after adsorption of AsH3 on monoclinic ZrO₂(-111), changing how the surface is ended"], "slab": "The slab was cut from the bulk crystal, with 3 trilayers, of which the lowest is held. Water was split on it, at places that were sought with the learned potential PET-MAD and ranked in r²SCAN+rVV10. Its back has the same ending, which is held too. Here its cell has 15 H, 78 O, 36 Zr and As in all, on 1.33 nm², which makes 0.75 of the added species per nm². Every OH bridges two Zr, whereas half of those on the like face of HfO₂ are terminal, so the two differ in their sites as well as their cation.", "definition": "A binding energy is the energy that takes one electron out of that atom's core shell, with the other electrons relaxed and the nuclei held, as in the main line of an X-ray photoelectron spectrum (XPS). It counts from the clean face's vacuum level, with the substrate's own lines held where they are on the clean face, as spectra are aligned in practice. A measured spectrum counts from the sample's Fermi level, and so lies several eV lower, so it's the distances between the lines here, the substrate's included, that compare with one. A shift is this line less the other, so that a positive one is a higher binding energy. Its initial-state part is the change in the depth of the shell's Kohn–Sham level without a hole, and its final-state part is the rest, which is negative where the hole is better screened. Satellites, multiplets and vibrations are left out.", "method": "Plane-wave PAW DFT in VASP 6.6.1, in r²SCAN, HSE06 and PBEsol, all on that one structure, with a cutoff of 450 eV, real-space projectors, Gaussian smearing of 0.05 eV, the Γ point, and the Coulomb kernel cut off across the vacuum. The PAW files are H, O, Zr_sv and As_GW. Each energy is the difference of two self-consistent total energies, with and without the hole (ΔSCF). The hole is spherical and has no spin, and the rest of the core is frozen. The runs have no spin. The electron leaves the slab. Our own classical correction turns the thin slab, with a hole in every cell, into a thick solid with one hole. It treats the hole as a charge in a layered dielectric (after Komsa and Pasquarello, Phys. Rev. Lett. 110, 095505, 2013), whose permittivity is the slab's own answer to a field in r²SCAN. With a hole the bands' fillings are held, with few or no empty bands, so VASP's warnings of too few bands and of their order are expected. The energy is minimised until a step gains under 3 meV, or for at most 16 steps (twice, if those still gain over 30), in PBEsol from the ground state's orbitals, and then in each other functional from the last one's. That aims at the state which grows out of the ground state, though where the hole pulls an empty level down, electrons can drift into it. Charges are Bader's, from critic2, and count the hole's own. They're only a rough guide to a shift, since a hole makes its atom's basin swell, and the border between two atoms of one element moves easily. So a species' gain of Bader electrons overstates what the hole draws from the slab, most of all where its atom is bonded to the surface. A bond here is a distance within about 0.4 Å of the sum of two covalent radii.", "scale": "The calculation gives only differences, so each functional is made to match one measured line of each element, which no shift depends on: As 3d5/2 at 41.7 eV from the Fermi level in arsenic (as given by the X-Ray Data Booklet), with HSE06 made to match r²SCAN on AsH3 gas instead; Zr 3d5/2 at 178.8 eV from the Fermi level in zirconium (as given by the X-Ray Data Booklet), with HSE06 made to match r²SCAN on ZrCl4 gas instead; O 1s at 539.9 eV in H2O gas (as given by Ozaki et al., 2016). ", "known_errors": "Our lab check was on OH, water and small molecules on oxides, half of them on TiO₂. r²SCAN missed 14 measured shifts between two lines of one element in one sample by 0.30 eV on average, or 11% of their mean size (HSE06 by 0.31 eV and PBEsol by 0.29 eV), and by 1.1 at most, and had the right sign in 14 of the 14 of 0.2 eV or more. It missed 4 distances between lines of unlike elements by 0.34 eV on average, or 0.16% (HSE06 by 0.26 eV and PBEsol by 0.53 eV), and by 0.5 at most. That met our own marks. It had no case like this one, with such a species on this sort of substrate, so these values' errors may be larger. A transition metal's own line in a compound is less sure: r²SCAN missed 6 measured shifts of Ti, Cr, Fe and Co between gases by 0.45 eV on average, or 18% (HSE06 by 0.30 eV). The scale of As and Zr is set in a metallic crystal, and carries over to other materials less well. On such scales r²SCAN's binding energies of gases were off from measurements by -0.1 to +0.1 eV for Sn, -1.2 to -0.3 eV for Ti, -1.1 to -0.3 eV for Cr, +0.3 to +0.4 eV for Fe and +0.2 to +0.9 eV for Co (at most 0.3%), and no other element was tested. A distance between such a line and another element's has that error too, and shifts between like compounds should be surer. On the molecules by which we chose the PAW files, r²SCAN's shifts differed on average from those of all-electron PySCF, whose whole core relaxes, by 0.07 eV for As (3%; 3 molecules; 0.03 eV in the final-state part alone), 0.05 eV for Zr (2%; 4 molecules; 0.05 eV in the final-state part alone) and 0.03 eV for O (2%; 8 molecules; 0.05 eV in the final-state part alone). In tests on a few insulators and semiconductors, a line moved by 0.03 eV on average and 0.16 at most with the holes twice as far apart, at the same coverage (21 holes, in PBEsol); by 0.03 eV on average and 0.10 at most with a thicker slab (9 holes, in PBEsol); by 0.01 eV on average and 0.08 at most with a finer k-mesh (15 holes, in PBEsol); by 0.03 eV on average and 0.13 at most with a cutoff of 600 eV and exact projectors (9 holes, in r²SCAN). Between our thin slabs of one compound, the distance of the substrate's own lines from each other varies by up to about 0.4 eV (0.7 in SrTiO₃). No shift of a surface species from a free molecule was checked against measurements, and such a one also has the error of the face's vacuum level. The lines are for this coverage, and include the field of the species in the other cells. In three PBEsol tests outside metals, a quarter of the coverage moved a line by 0.14 to 0.37 eV, or 14 to 27% of the species' change to the vacuum level. A line also depends on its structure: bonds 0.02 Å shorter moved one molecule's Hf 4f by 0.22 eV.", "substrate": {"about": "Its own lines are of a hole on one atom near the clean slab's middle, which is only 5 Å under its outermost atoms, moved by their initial-state shifts to the mean of that element's atoms there.", "binding_energy_eV": {"Zr 3d5/2": {"r²SCAN": 186.1, "HSE06": 186.12, "PBEsol": 185.78}, "O 1s": {"r²SCAN": 534.66, "HSE06": 534.63, "PBEsol": 534.83}}, "standard_deviation_of_those_atoms'_levels_in_r²SCAN_eV": {"Zr": 0.05, "O": 0.22}, "electronic_permittivity_in_the_slab's_middle_in_r²SCAN": 4.9, "change_of_the_vacuum_level_from_the_clean_face's_in_r²SCAN_eV": -0.2}, "lines": [{"line": "As 3d5/2", "atom": "As1", "which_is": "As in AsH3, bonded to 3 H, and to Zr of the surface", "atoms_like_it_with_itself": 1, "bond_lengths_ang": {"H": [1.51, 1.51, 1.51], "surface Zr": [3.09]}, "height_over_the_clean_face's_outermost_heavy_atom_ang": 1.4, "binding_energy_eV": {"r²SCAN": 47.99, "HSE06": 48.05, "PBEsol": 47.88}, "shifts": [{"from": "free AsH3's As bonded to 3 H", "eV": {"r²SCAN": -0.95, "HSE06": -0.9, "PBEsol": -1.02}, "initial-state_part_in_r²SCAN_eV": 0.53, "final-state_part_in_r²SCAN_eV": -1.48}], "in_r²SCAN": {"bader_charge_without_and_with_the_hole_e": [0.7, 0.56], "species'_gain_of_bader_electrons_with_the_hole": 0.15, "correction_for_the_hole's_images_already_included_eV": 2.7}}, {"line": "Zr 3d5/2", "atom": "Zr2", "which_is": "surface Zr bonded to 6 O, and to As of the species", "atoms_like_it_with_itself": 1, "bond_lengths_ang": {"O": [2.01, 2.05, 2.09, 2.1, 2.23, 2.33], "species As": [3.09]}, "height_over_the_clean_face's_outermost_heavy_atom_ang": -1.6, "binding_energy_eV": {"r²SCAN": 185.84, "HSE06": 185.84, "PBEsol": 185.54}, "shifts": [{"from": "the substrate's own line", "eV": {"r²SCAN": -0.26, "HSE06": -0.28, "PBEsol": -0.24}, "initial-state_part_in_r²SCAN_eV": -0.33, "final-state_part_in_r²SCAN_eV": 0.07}], "in_r²SCAN": {"bader_charge_without_and_with_the_hole_e": [2.61, 2.65], "correction_for_the_hole's_images_already_included_eV": 2.23}}], "agreement_of_the_functionals": {"shifts_whose_sign_they_agree_on": 2, "shifts_whose_sign_they_disagree_on": 0, "their_mean_span": "0.08 eV, or 14% of the shifts' mean size"}, "clean_face's_top_atoms'_binding_energies_in_r²SCAN_eV": ["Zr bonded to 7 O, 1.2 Å deep: 186.55", "Zr bonded to 6 O, 1.7 Å deep: 185.88", "Zr bonded to 7 O, 2.0 Å deep: 186.24"], "structure": {"about": "In Å, with z along the outward normal. The atoms with lines are numbered, and the rest of the species and the slab's nearest atoms follow.", "cell_ang": [[11.97, 0.0, 0.0], [-4.981, 11.115, 0.0], [0.0, 0.0, 23.0]], "atoms": ["As1 0.00 0.00 0.00", "Zr2 -0.50 -0.48 -3.01", "H -0.54 1.26 0.63", "H -0.46 -0.92 1.11", "H 1.39 0.16 0.56", "O -0.56 -0.87 -4.98", "O -0.91 1.51 -2.72", "O 1.49 0.14 -3.19", "O -1.77 -2.00 -2.32", "O 0.76 -2.27 -2.58", "O -2.66 0.00 -3.73", "H 3.12 0.17 -1.03", "O 3.56 -0.60 -1.41", "O -2.08 3.08 -1.40", "O 1.59 2.51 -1.66", "Zr 2.67 -1.66 -3.12", "Zr -2.31 0.11 -5.84", "Zr -3.57 -1.97 -3.41", "Zr -0.80 -3.91 -2.65", "H 2.10 3.14 -1.15", "Zr -2.98 2.05 -3.12"]}, "run_times": ["the ground state of a slab in VASP, in PBEsol and then r²SCAN and then HSE06, with its answer to a field (130 atoms): 2,952 s on 16 vCPUs (Intel Xeon).", "a core hole of a slab in VASP, in PBEsol and then r²SCAN and then HSE06, 2 runs (130 atoms): 1,726 to 2,428 s each on 16 vCPUs (AMD EPYC)."]}